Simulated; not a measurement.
{"formula": "Gd3Ga5O12", "space_group": "Ia-3d", "property": "relaxed structure and ground state", "method": {"name": "revPBE", "program": "dft", "in_general": "The crystal is relaxed with density functional theory in a plane-wave PAW code, using revPBE, a GGA functional, with spin. DFT starts from a learned potential's guess (PET-MAD or PET-OMat) where that lies near the starting structure, and from the starting structure too where the guess goes far. A few collinear magnetic orders are tried wherever a moment survives, and the relaxation keeps the starting symmetry unless such an order lowers it. All this is at 0 K, for perfectly ordered crystals, without zero-point energy, spin–orbit coupling, a Hubbard U or long-range dispersion forces."}, "structure": {"cell": {"a": 12.596}, "sites": [["Gd", "24c", 0.125, 0, 0.25], ["Ga", "16a", 0, 0, 0], ["Ga", "24d", 0.375, 0, 0.25], ["O", "96h", 0.0276, 0.0537, 0.6501]], "relaxed_in": "revPBE", "starting_structure": "a measured one from the Crystallography Open Database", "before_relaxation": {"space_group": "Ia-3d", "cell": {"a": 12.383}, "sites": [["Gd", "24c", 0.125, 0, 0.25], ["Ga", "16a", 0, 0, 0], ["Ga", "24d", 0.375, 0, 0.25], ["O", "96h", 0.0289, 0.0542, 0.6494]]}}, "values": {"volume_Å3_per_atom": 12.49, "density_g_per_cm3": 6.73, "formation_energy_eV_per_atom": -2.336, "band_gap_eV": 3.13, "least_direct_gap_eV": 3.13, "magnetic_order": "antiferromagnetic", "net_spin_moment_μB_per_formula_unit": 0.0, "largest_atomic_spin_moment_μB": 6.84}, "measured": ["Measured at an unlisted temperature: a = 12.383 Å (Sawada, Journal of Solid State Chemistry, 1997; COD 9013458). The relaxed volume is 5.2% larger. In the measured cell, the relaxed fractional coordinates put every atom within 0.02 Å of its measured place."], "notes_on_the_results": {"notes": ["Relaxed Gd₃Ga₅O₁₂: space group Ia-3d, 80 atoms in the primitive cell, 12.49 Å³ per atom, 6.73 g/cm³", "Neighbours: Gd has 8 O (4 at 2.39 and 4 at 2.52 Å). Ga1 has 6 O at 2.04 Å [GaO₆ octahedron, angles 85 to 95°]. Ga2 has 4 O at 1.88 Å [GaO₄ tetrahedron, angles 99 to 115°]. O has 2 Ga at 1.88 and 2.04 Å (128° apart) and 2 Gd at 2.39 and 2.52 Å. The shortest Gd–Ga distance is 3.15 Å, Ga–Ga 3.52 Å and Gd–Gd 3.86 Å.", "Formation energy: −2.336 eV per atom, from ferromagnetic hcp Gd (space group P6_3/mmc), α-Ga (space group Cmce) and O₂ molecules.", "Magnetism: undecided, since the lowest states are too close to rank with confidence. One has a net moment of 7.0 μB per formula unit, and the results here are for another, which is antiferromagnetic, with no net moment. Spins are opposed in 2/3 of the Gd–Gd pairs at 3.86 Å. The moments within atomic spheres, whose radii are about 0.4 of each atom's shortest bond and so grow with it, are Gd ±6.84 μB.", "This is the lowest state found from 21 collinear starts. On the structure relaxed from parallel spins, rougher runs with fewer k-points give the states these energies in meV per Gd, by the share of Gd–Gd pairs that are opposed: this order (2/3 at 3.86 Å, 1/3 at 5.89 Å, 2/3 at 6.30 Å and 2/3 at 7.04 Å), −0.8; 2/3 at 3.86 Å, 1/3 at 5.89 Å, all at 6.30 Å and half at 7.04 Å, −0.8; 2/3 at 3.86 Å, 5/12 at 5.89 Å, 2/3 at 6.30 Å and half at 7.04 Å, −0.8; 2/3 at 3.86 Å, half at 5.89 Å, 5/6 at 6.30 Å and half at 7.04 Å, −0.8; parallel, 0. With the full k-points, and relaxed only where that promised a gain, this state lies 0.8 meV per Gd below parallel spins. Relaxing this order promised next to no gain, so its structure is the one to which the parallel start relaxed. The gap depends on the order: in revPBE and on the same k-points, the other state, with a net moment of 7.0 μB per formula unit, has a gap that is 0.06 eV narrower. The list leaves out further states, from −0.8 up.", "Band gap (revPBE): 3.13 eV, direct, at Γ."]}, "run_times": {"this_calculation": ["The learned potential PET-OMat, first guess at the structure, which DFT may not use (80 atoms): 6 s on 4 vCPUs (AMD EPYC).", "revPBE single point, 19 runs (spin-polarised): from 27 s (80 atoms, 2×2×2 k-mesh, light settings) to 6.5 min (80 atoms, 4×4×4 k-mesh) on 16 vCPUs, summing to 37 min.", "revPBE single point, 8 runs (80 atoms, 2×2×2 k-mesh, spin-polarised, light settings): 2.3 to 3.4 min each on 4 vCPUs, summing to 24 min.", "revPBE relaxation (80 atoms, 3×3×3 k-mesh, spin-polarised, 6 steps): 2.2 min on 16 vCPUs (AMD EPYC).", "revPBE single point with band energies, 2 runs (80 atoms, 4×4×4 k-mesh, spin-polarised): 7.3 min (bands at 9 k-points) and 9.4 min (bands at 14 k-points) on 16 vCPUs (AMD EPYC).", "Together these used 16 vCPU-hours."]}}